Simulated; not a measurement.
{"formula": "Ba3SrZn8", "space_group": "P3m1", "property": "orbital make-up of the electronic states", "method": {"name": "r²SCAN, with Löwdin's projections of the states", "program": "our DFT code", "known_error": "In our tests on 61 crystals, our DFT code and VASP agreed within 0.05 eV on a centre and 1 point on a share nine times in ten, but another choice of orbitals often changes a share by 10 to 60% of itself, and typically moves a centre by 0.1 eV, or by 0.3 for an early metal's d and 0.7 for a metal's p."}, "notes": ["Our DFT code projects the states on free atoms' orbitals, made orthogonal by Löwdin's method, and our own script averages over energy, so counts and shares are approximate.", "A shell's centre is the mean energy of the middle 80% of its filled states, over all its element's atoms, and its marks are the means around their 10% and 90% points. Its count includes its share of the bonds, so a formally empty shell has one too.", "In our tests against measurement (in arXiv:1505.05245 and arXiv:2007.11150), r²SCAN put the d states of Zn and Cd 1.6 to 3.2 eV too high.", "Energies are from the Fermi level, and states are counted down to −17 eV. A shell may have gaps between its marks, so its centre is a mean and needn't be a level. Weight in a distant band can pull a mark far out, and the centre too.", "Densities of states are of both spins, and are converged to about 5%, except beside narrow peaks and in dips. Those at the Fermi level are averaged over about 0.1 eV, so beside a steep edge they take in its tail.", "The empty d shells of Ba and Sr are projected on for the shares, and not for the counts.", "The d shells of Ba and Sr are wide enough to take in part of the neighbours' states, so their weight at the Fermi level can be too high.", "These states are calculated without spin–orbit coupling, which would split Ba 5p."], "caution": "Some of these results are doubtful; see the notes after them.", "values": {"filled_shells": {"Ba 5p": {"electrons_per_atom": 6.0, "centre_eV": -14.0, "lower_mark_eV": -14.5, "upper_mark_eV": -13.5}, "Zn 3d": {"electrons_per_atom": 10.0, "centre_eV": -7.28, "lower_mark_eV": -7.7, "upper_mark_eV": -6.9}}, "states_at_the_fermi_level_per_eV_per_atom": 0.53, "mean_states_per_eV_per_atom_in_ranges_from_the_fermi_level": {"−1.5 to 0 eV": 0.49, "−0.3 to 0 eV": 0.65, "0 to 0.3 eV": 0.44, "0 to 1.5 eV": 0.45}, "shares_at_the_fermi_level_percent": {"Ba 5d": 42, "Sr 4d": 12, "Zn 3d": 1, "the rest": 45}, "states_at_the_fermi_level_per_eV_per_atom_of_its_element": {"Ba 5d": 0.9, "Sr 4d": 0.75, "Zn 3d": 0.007}}, "structure": {"cell": {"a": 6.153, "c": 8.914}, "sites": [["Ba", "1a", 0, 0, 0], ["Ba", "1a", 0, 0, 0.4056], ["Ba", "1b", "1/3", "2/3", 0.4966], ["Sr", "1b", "1/3", "2/3", 0.9067], ["Zn", "1c", "2/3", "1/3", 0.4489], ["Zn", "1c", "2/3", "1/3", 0.9497], ["Zn", "3d", 0.5242, 0.4758, 0.1981], ["Zn", "3d", 0.8089, 0.1911, 0.7024]], "relaxed_in": "r²SCAN", "starting_structure": "a calculated one from the Alexandria database"}, "ground_state": {"method": "r²SCAN", "program": "our DFT code", "energy_above_hull_meV_per_atom": 52, "magnetic_order": "none"}, "notes_on_the_results": {"notes": ["Within 1.5 eV of the Fermi level the density of states, per eV and atom and averaged over about 0.1 eV, is highest (0.73) at −0.80 eV. It stays above half of that from −1.08 to +0.93 eV. Within 1.5 eV of the Fermi level it is lowest (0.11) at the lower end of that range.", "The rest of the states lies in shells that aren't named, such as most elements' outer s, or in no orbital, as between the atoms. At the Fermi level it is so large that the named shells are a poor description. Most metals' empty p shells aren't projected on, so their neighbours' counts and shares take in part of that weight."]}, "run_times": {"this_property": ["Our DFT code, r²SCAN single point with density of states, 2 runs (12 atoms, 196 k-points, 1,352-point k-mesh for the density of states): 74 to 95 s each on 16 vCPUs (Intel Xeon).", "Of these, the runs added for the analysis of the shells (methods run: r²SCAN) used 25 vCPU-minutes.", "Of these, the runs added for the analysis of the Fermi level (methods run: r²SCAN) used 20 vCPU-minutes.", "A calculation may also rest on runs that weren't added for it."]}}